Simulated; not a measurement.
{"formula": "MgCoSnO4", "space_group": "Imma", "property": "magnetic ordering temperature, exchange couplings and magnons", "method": {"name": "r²SCAN+U (U = 2.3 eV on Co) fit to collinear orders' energies, with a classical Monte Carlo", "program": "The DFT code and UppASD 6.0.2", "known_error": "On oxides and fluorides with a U it was mostly too low, and came within a quarter of the measured ordering temperature for 7 of 9 in our first test but only 1 of 11 in a second, where it gave 0.1 to 2 times the measured one, and it was far too high for a ferromagnetic iodide."}, "notes": ["These values belong to the calculated collinear order, which may well not be the real one, and another order would have others.", "The couplings are from the energies of collinear orders, with the relaxed crystal held. 15 runs were made, in cells of up to 28 atoms. The k-meshes have 30 to 64 points.", "The model leaves out anisotropy, which can hold a collinear order against a small gain.", "The Curie–Weiss temperature is much rougher than an ordering temperature, and can have the wrong sign where couplings compete.", "A coupling's neighbours are the number of such pairs that an atom of its first site has, on average.", "With the same couplings, quantum spins S would have mean-field and Curie–Weiss temperatures (S + 1)/S times as large as these classical ones.", "With a U the couplings and magnons may still be too strong. Classical spins order too low, which can hide that in the temperature.", "The values leave out spin–orbit coupling.", "The remaining notes are on the crystal's structure and ground state.", "In our tests on oxides, the gap in r²SCAN with a U missed measured ones by 0.5 eV on average, and was about as often too wide as too narrow.", "r²SCAN+U can choose the wrong magnetic order, or give one to a crystal that really has none."], "caution": "Some of these results are doubtful; see the notes after them.", "structure": {"cell": {"a": 6.03, "b": 6.221, "c": 8.714}, "sites": [["Mg", "4e", 0, 0.25, 0.6369], ["Co", "4c", 0.25, 0.25, 0.25], ["Sn", "4a", 0, 0, 0], ["O", "8h", 0, 0.0151, 0.2335], ["O", "8i", 0.2327, 0.25, 0.0007]], "relaxed_in": "r²SCAN+U (U = 2.3 eV on Co)", "starting_structure": "a calculated one from the Alexandria database"}, "values": {"neel_temperature_K": null, "mean_field_temperature_K": null, "curie_weiss_temperature_K": -21, "model_keeps_the_order": false, "magnon_bandwidth_meV": null, "mean_spins_with_what_they_induce_μB": {"Co": 3.0}, "chief_couplings": [{"pair": "Co–Co", "distance_Å": 3.01, "neighbours": 2, "spins": "opposed", "J_meV": -0.2}, {"pair": "Co–Co", "distance_Å": 5.35, "neighbours": 4, "spins": "parallel", "J_meV": -0.02}, {"pair": "Co–Co", "distance_Å": 6.03, "neighbours": 2, "spins": "parallel", "J_meV": -0.64}, {"pair": "Co–Co", "distance_Å": 6.14, "neighbours": 4, "spins": "opposed", "J_meV": -0.66}, {"pair": "Co–Co", "distance_Å": 6.14, "neighbours": 4, "spins": "opposed", "J_meV": -0.13}, {"pair": "Co–Co", "distance_Å": 6.22, "neighbours": 2, "spins": "parallel", "J_meV": -0.24}, {"pair": "Co–Co", "distance_Å": 6.91, "neighbours": 4, "spins": "opposed", "J_meV": -0.03}]}, "ground_state": {"method": "r²SCAN+U", "program": "dft", "energy_above_hull_meV_per_atom": 6, "magnetic_order": "antiferromagnetic"}, "notes_on_the_results": {"notes": ["They are fitted to E = −Σ J e·e over pairs of unit vectors, so a positive J favours parallel spins. There are 7 couplings, out to 6.9 Å, which take in those of longer bonds. The fit misses the energies by 0.01 meV per spin, where those energies span 3.7 meV per spin.", "All of one atom's couplings add up to: Co +1.85 meV. In such a sum each counts as positive where it favours this order. In the model, parallel spins lie 3.7 meV per spin above this order, with the structure held.", "Cooled in UppASD, the model ends in another collinear order, 0.53 meV per spin below this order. That gain is 36.7% of the cooled state's energy. In that state the Co–Co pairs at 6.03 Å that are parallel in this order have a mean cosine of −1.00, and the Co–Co pairs at 6.14 Å that are opposed in this order have a mean cosine of 0.00.", "In a classical Monte Carlo (UppASD) the cooled state orders at 6.5 K, against 11 K in mean field. Since that state isn't the collinear order that was calculated, neither of its temperatures is given as a value."]}, "run_times": {"this_property": ["r²SCAN+U single point, 5 runs (spin-polarised): from 16 s (14 atoms, 4×4×4 k-mesh) to 28 s (28 atoms, 36 k-points) on 4 vCPUs (AMD EPYC), summing to 1.8 min.", "r²SCAN+U single point, 10 runs (28 atoms, 30 k-points, spin-polarised): 9 to 16 s each on 16 vCPUs (AMD EPYC), summing to 2.2 min.", "UppASD, classical Heisenberg Monte Carlo temperature scan with the model's ground state (4 spins and 44 couplings per cell, supercells of some thousands of spins): 29 s on 16 vCPUs (Intel Xeon).", "Together these used 50 vCPU-minutes."]}}